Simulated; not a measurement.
{"formula": "Zn2Mn2Nb2O9", "space_group": "P-3c1", "property": "lattice thermal conductivity", "of": {"temperature_K": 300}, "method": {"name": "the phonons' Boltzmann equation with three-phonon, four-phonon and isotope scattering but none by spins, and wave-like tunnelling between branches, on forces from r²SCAN+U", "program": "The DFT code, phono3py 4.13 and FourPhonon 1.3, with our own scripts for the force constants", "known_error": "In our test of r²SCAN near 300 K on 7 crystals with such strongly damped phonons, it was typically a factor of 1.4 from the measured value, and mostly too low. None of those was a metal or a magnet, or held hydrogen."}, "notes": ["The crystal is taken as perfectly ordered, and any mixing of its elements on one kind of site, as in a solid solution, would usually lower the conductivity, and greatly if their masses differ widely.", "The conductivity is a mean over directions, for the perfect lattice as it is at 0 K, whether or not that survives to this temperature.", "The force constants were fitted to the forces in 48 randomly displaced supercells, with Born charges found by perturbation theory with PBEsol+U, on the crystal as relaxed in that, with a U of 3.9 eV on Mn.", "The forces are those of the antiferromagnetic state that was calculated, at 0 K. Heat that the spins carry is left out, and so is their scattering of phonons. That scattering would lower the lattice's part, above all where the spins are disordered. In our test at 300 K, MnF₂, MnO and MnTe, and NiO and Fe₂O₃ with a U, came out at 0.7 to 1.4 times their measured conductivities, but Cr₂O₃ at 3.4 times.", "The strongest bonds set the cubic forces' share, which says little of a loosely held atom.", "The carriers' medians are weighted by the heat that each mode carries, and that of the free path needn't be the product of the other two. These medians follow whichever modes still carry the heat, so more scattering can raise them.", "Branches are counted from the lowest at each wavevector.", "The phonons' mesh has 147 wavevectors, and a listed mode's share of the heat is that of all its equivalent wavevectors together. The modes nearest Γ also stand for the longer waves that the mesh misses, so their shares, and those of the lowest frequencies, depend on the mesh. The four-phonon rates are sampled at random, so the lifetime and share of a mode that is scattered mostly that way can be far off.", "Tunnelling between branches is in the conductivity, and is left out of the shares of the heat and of the medians.", "An element's sites are numbered in the order in which the structure lists them.", "The heat capacity and the diffusivity too are the vibrations' alone.", "Wavevectors q are in the reciprocal axes of the conventional cell.", "The remaining notes are on the crystal's structure and ground state.", "In our tests on oxides of divalent Mn or Ni, the gap in r²SCAN with a U was mostly too narrow, by up to 1.8 eV.", "r²SCAN+U can choose the wrong magnetic order, or give one to a crystal that really has none."], "caution": "Some of these results are doubtful; see the notes after them.", "structure": {"cell": {"a": 5.235, "c": 14.379}, "sites": [["Zn", "4d", "1/3", "2/3", 0.2051], ["Mn", "4d", "1/3", "2/3", 0.4856], ["Nb", "4c", 0, 0, 0.1417], ["O", "6f", 0.2871, 0, 0.25], ["O", "12g", 0.0261, 0.3382, 0.5864]], "relaxed_in": "r²SCAN+U (U = 1.7 eV on Mn)", "starting_structure": "a calculated one from the Materials Project"}, "values": {"conductivity_W_per_m_K": 2.1, "conductivity_by_axis_W_per_m_K": {"a": 2.0, "b": 2.0, "c": 2.2}, "isotopically_pure_conductivity_W_per_m_K": 2.1, "conductivity_in_100_nm_grains_W_per_m_K": 1.9, "conductivity_by_axis_within_one_100_nm_grain_W_per_m_K": {"a": 1.8, "b": 1.8, "c": 2.0}, "frequency_below_which_heat_is_carried_in_100_nm_grains_cm-1": {"50%": 74, "90%": 296}, "percent_of_heat_by_the_lowest_three_branches_in_100_nm_grains": 39, "lattice_thermal_diffusivity_mm2_per_s": 0.73, "isochoric_heat_capacity_MJ_per_m3_K": 2.88, "heat_carriers": {"median_free_path_nm": 7.4, "median_speed_km_per_s": 2.7, "median_lifetime_ps": 2.5, "percent_of_heat_capacity_that_carries_half_the_heat": 0.72}, "frequency_below_which_heat_is_carried_cm-1": {"50%": 61, "90%": 276}, "percent_of_heat_by_frequency_cm-1": {"0 to 50": 46, "50 to 100": 19, "100 to 150": 13, "150 to 200": 7, "200 to 250": 4, "250 to 300": 3, "300 to 350": 2, "350 to 400": 1, "400 to 450": 1, "over 450": 4}, "percent_of_heat_by_branch": {"1": 18, "2": 26, "3": 4, "4": 6, "5": 5, "6": 2, "7 to 90": 39}, "modes_that_carry_the_most_heat": [{"branch": 2, "at": "q = (1/7, 0, 0)", "equivalent_wavevectors": 6, "frequency_cm-1": 34, "speed_km_per_s": 3.2, "lifetime_ps": 19, "percent_of_heat": 14.5}, {"branch": 1, "at": "q = (1/7, 0, 1/3)", "equivalent_wavevectors": 6, "frequency_cm-1": 43, "speed_km_per_s": 3.1, "lifetime_ps": 10.0, "percent_of_heat": 5.8}, {"branch": 1, "at": "q = (1/7, 0, 0)", "equivalent_wavevectors": 6, "frequency_cm-1": 27, "speed_km_per_s": 2.5, "lifetime_ps": 8.7, "percent_of_heat": 4.0}, {"branch": 1, "at": "q = (0, 1/7, 1/3)", "equivalent_wavevectors": 6, "frequency_cm-1": 35, "speed_km_per_s": 2.7, "lifetime_ps": 9.4, "percent_of_heat": 4.0}, {"branch": 2, "at": "q = (0, 1/7, 1/3)", "equivalent_wavevectors": 6, "frequency_cm-1": 42, "speed_km_per_s": 3.0, "lifetime_ps": 6.5, "percent_of_heat": 3.6}, {"branch": 2, "at": "q = (1/7, 0, 1/3)", "equivalent_wavevectors": 6, "frequency_cm-1": 44, "speed_km_per_s": 2.9, "lifetime_ps": 6.6, "percent_of_heat": 3.4}, {"branch": 2, "at": "q = (0, 0, 1/3)", "equivalent_wavevectors": 2, "frequency_cm-1": 21, "speed_km_per_s": 2.7, "lifetime_ps": 20, "percent_of_heat": 2.9}, {"branch": 1, "at": "q = (0, 0, 1/3)", "equivalent_wavevectors": 2, "frequency_cm-1": 21, "speed_km_per_s": 2.7, "lifetime_ps": 20, "percent_of_heat": 2.9}], "heat_capacity_weighted_anharmonic_linewidth_percent_of_frequency": 5.0, "cubic_forces_at_classical_thermal_displacements_percent_of_harmonic": 17, "four_phonon_percent_of_heat_carrying_phonons_scattering": 22, "tunnelling_percent_of_conductivity": 37}, "ground_state": {"method": "r²SCAN+U", "program": "dft", "energy_above_hull_meV_per_atom": 21, "magnetic_order": "antiferromagnetic"}, "notes_on_the_results": {"notes": ["The conductivity would be 22% higher without four-phonon scattering, and unchanged in the relaxation-time approximation.", "Our own correction for the longest sound waves, which phono3py's mesh samples poorly, gives 11% of the conductivity.", "The grains' walls are taken to scatter every phonon. The conductivity in grains includes 0.77 W/(m K) of tunnelling, which was calculated again with the walls' scattering added to the modes' widths. The values by axis within one grain include tunnelling.", "Tunnelling isn't calculated again for the mean values without four-phonon scattering and with one isotope of each element, but is held at 0.77 W/(m K).", "By the fitted force constants, the lowest optical mode at Γ is 59 cm⁻¹, moving the atoms mostly perpendicular to c, with 38% of its kinetic energy on Mn, 34% on Nb and 28% on O (27% on O2); and the lowest mode of the waves that double the cell, at A, is 31 cm⁻¹, moving the atoms mostly perpendicular to c, with 32% of its kinetic energy on Nb, 26% on O (18% on O2), 21% on Mn and 21% on Zn. Under 40 cm⁻¹ the fit can be off by tens of cm⁻¹, and can hide a weak instability. A mode can be low because its atoms are heavy, so these shares needn't show which atom is held most loosely.", "At 300 K its phonons are strongly damped. Heat then also shifts their frequencies, which is left out, and can change the value by a third or more.", "A separate calculation of its harmonic spectrum, by frozen waves, found no imaginary mode at its own wavevectors."]}, "run_times": {"this_property": ["Drawing of randomly displaced supercells: 2 s on 4 vCPUs (AMD EPYC).", "r²SCAN+U single point, 52 runs (spin-polarised): from 15 s (90 atoms, 3 k-points) to 91 s (150 atoms, 2×2×2 k-mesh) on 16 vCPUs (AMD EPYC), summing to 28 min.", "PBEsol+U single point (30 atoms, 36 k-points, spin-polarised): 21 s on 4 vCPUs (AMD EPYC).", "PBEsol+U single point (30 atoms, 144 k-points, spin-polarised): 19 s on 16 vCPUs (AMD EPYC).", "PBEsol+U relaxation (30 atoms, 36 k-points, spin-polarised, 7 steps): 21 s on 16 vCPUs (AMD EPYC).", "PBEsol+U single point with band energies, 3 runs (30 atoms, 144 k-points, spin-polarised): from 29 s (bands at 16 k-points) to 41 s (bands at 49 k-points) on 16 vCPUs (AMD EPYC), summing to 1.8 min.", "PBEsol+U DFPT permittivity and Born charges with their ground state (30 atoms, 50 k-points, further k-points of its own for the field's response, spin-polarised): 1.9 min on 16 vCPUs (AMD EPYC).", "phono3py and FourPhonon, phonon Boltzmann transport with three-phonon scattering and randomly sampled four-phonon processes, after a fit of force constants to given forces (30 atoms, 147 three-phonon q-points): 5.2 min on 16 vCPUs (AMD EPYC).", "Together these used 10 vCPU-hours."]}}